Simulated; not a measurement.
{"formula": "Os3H2C8O8S2", "space_group": "C2/c", "property": "electric field gradients and quadrupole couplings", "method": {"name": "r²SCAN+rVV10", "program": "dft", "known_error": "These runs use's own PAW data, which differ from the ground state's."}, "notes": ["The gradients are for atoms at rest. Vzz is the tensor's principal value of largest size. A coupling is the size of eQVzz/h, for the isotope's tabulated quadrupole moment Q (Stone, IAEA, INDC(NDS)-0833, 2021). A site's number counts its element's sites in the structure's order.", "Spin–orbit coupling is left out, which can move the gradients at and beside Os. In our tests it moved some heavy elements' by next to nothing, and Bi's in Bi₂Se₃ by over half.", "Our tests had no ²H. Where water or a CH₃, NH₃ or NH₄ group turns, a measured coupling is an average, and can be far smaller.", "The remaining notes are on the crystal's structure and ground state.", "In a crystal of molecules, the gap in r²SCAN+rVV10 was typically 35 to 45% narrower than by G₀W₀ in our tests.", "With spin–orbit coupling a gap in r²SCAN+rVV10 is usually too narrow, so it needn't be nearer the real one than the gap without."], "caution": "Some of these results are doubtful; see the notes after them.", "structure": {"cell": {"a": 11.9, "b": 11.993, "c": 10.962, "beta": 116.51}, "sites": [["Os", "4e", 0, 0.1558, 0.25], ["Os", "8f", 0.125, 0.3316, 0.1915], ["H", "8f", 0.1163, 0.1665, 0.1936], ["C", "8f", 0.0927, 0.0489, 0.3813], ["C", "8f", 0.1263, 0.3157, 0.0184], ["C", "8f", 0.1293, 0.4878, 0.186], ["C", "8f", 0.1953, 0.1719, 0.7142], ["O", "8f", 0.0885, 0.165, 0.6582], ["O", "8f", 0.1286, 0.3076, 0.9158], ["O", "8f", 0.1297, 0.4169, 0.6835], ["O", "8f", 0.1519, 0.0164, 0.962], ["S", "8f", 0.1019, 0.3138, 0.3997]], "relaxed_in": "r²SCAN+rVV10", "starting_structure": "a measured one from the Crystallography Open Database"}, "values": {"sites": {"Os1": {"Vzz_1e21_V_per_m2": 2.05, "asymmetry": 0.45, "Vzz_axis": "towards a neighbouring H", "isotope": "189Os", "quadrupole_coupling_size_MHz": 42.6, "highest_NQR_line_MHz": 22.0}, "Os2": {"Vzz_1e21_V_per_m2": 8.88, "asymmetry": 0.8, "Vzz_axis": "along its bonds to C and H", "isotope": "189Os", "quadrupole_coupling_size_MHz": 185, "highest_NQR_line_MHz": 102}, "H": {"Vzz_1e21_V_per_m2": 0.74, "asymmetry": 0.77, "isotope": "2H", "quadrupole_coupling_size_MHz": 0.051, "highest_NQR_line_MHz": 0.048}, "C1": {"Vzz_1e21_V_per_m2": -6.4, "asymmetry": 0.13}, "C2": {"Vzz_1e21_V_per_m2": -6.74, "asymmetry": 0.0}, "C3": {"Vzz_1e21_V_per_m2": -6.42, "asymmetry": 0.02}, "C4": {"Vzz_1e21_V_per_m2": -6.77, "asymmetry": 0.02}, "O1": {"Vzz_1e21_V_per_m2": -1.7, "asymmetry": 0.36, "isotope": "17O", "quadrupole_coupling_size_MHz": 1.05, "highest_NQR_line_MHz": 0.309}, "O2": {"Vzz_1e21_V_per_m2": -1.62, "asymmetry": 0.09, "isotope": "17O", "quadrupole_coupling_size_MHz": 1.0, "highest_NQR_line_MHz": 0.3}, "O3": {"Vzz_1e21_V_per_m2": -1.17, "asymmetry": 0.38, "isotope": "17O", "quadrupole_coupling_size_MHz": 0.725, "highest_NQR_line_MHz": 0.212}, "O4": {"Vzz_1e21_V_per_m2": -1.3, "asymmetry": 0.94, "isotope": "17O", "quadrupole_coupling_size_MHz": 0.804, "highest_NQR_line_MHz": 0.215}, "S": {"Vzz_1e21_V_per_m2": -5.53, "asymmetry": 0.64, "isotope": "33S", "quadrupole_coupling_size_MHz": 9.29, "highest_NQR_line_MHz": 4.95}}}, "ground_state": {"method": "r²SCAN+rVV10", "program": "dft", "energy_above_hull_meV_per_atom": 188, "magnetic_order": "none"}, "notes_on_the_results": {"notes": ["By Löwdin's projections in the DFT code, Os1's d orbitals hold 6.91 electrons, and dxy + dx²−y² − (dxz + dyz)/2 − dz² is −0.20, with z along the axis of Vzz; Os2's d orbitals hold 6.75 electrons, and dxy + dx²−y² − (dxz + dyz)/2 − dz² is +0.01, with z along the axis of Vzz. These counts move charge from anions to cations, so they compare only between sites with like neighbours, and to about 0.03 electron. A positive imbalance makes Vzz more positive, but uneven p orbitals, which aren't counted, often outweigh it.", "We haven't compared a gradient at Os1 and Os2 with measurement, so the known error doesn't cover it.", "Where the asymmetry is near 1, Vzz's sign and axis say little.", "The remaining notes are on the crystal's structure and ground state.", "Its volume ends 7% smaller than in the measured structure from which it began. The calculation leaves out thermal and zero-point expansion.", "The ground state's band edges weren't searched for again with spin–orbit coupling, so its gap with that may be too wide."]}, "run_times": {"this_property": ["r²SCAN+rVV10 single point with electric field gradients (46 atoms, 64 k-points): 64 s on 4 vCPUs (Intel Xeon).", "r²SCAN+rVV10 single point (46 atoms, 64 k-points): 89 s on 16 vCPUs (Intel Xeon).", "Together these used 28 vCPU-minutes."]}}